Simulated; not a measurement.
{"series": "Capture at the (-1/-2) level of F_O in Hf₀.₅Zr₀.₅O₂ in hafnia's polar orthorhombic form, with Hf and Zr in alternate (001) planes, alone and with a neighbouring defect", "what_changes": "the neighbour", "about": "These values are gathered from the members' own records, and the series may have further members that aren't given here. A pair of members is compared in the methods that have both. The methods disagree on it if two put it in opposite orders, each by more than any stated margin, and it's otherwise too close to tell if one is within that margin. Signs are counted likewise. A percentage is null where the mean size is within the margin. Agreement between methods doesn't show that they're right.", "quantities": [{"quantity": "the level above the valence band, in eV", "methods_and_checks": ["DFT, in supercells of 120 to 224 sites, with the screened hybrid HSE06, r²SCAN with 1/ε∞ of exact exchange (DD-r²SCAN), the middle-range hybrid HISS and plain r²SCAN. Each has its own band edges and its own curves, along the line between the two charges' minima. A small v is a vacancy. HSE06's levels passed their lab check, missing 55 measured ones, mostly in Si, Ge and GaN, by 0.13 eV on average (10% of the gap), while HISS's and r²SCAN's failed it. HSE06's differences within a host missed by 0.14 eV, nearly their own mean size, its only three in oxides were about 0.4 eV too shallow, and no gate oxide or silicon nitride was checked."], "members": [{"member": "F_O–H_i", "note": "It lies on site 1 of O's 4 kinds (1 Hf and 2 Zr at a mean 2.11 Å in the crystal). -1 is never the stable charge. Its own record has further notes.", "HSE06": 4.95, "DD-r²SCAN": 5.43, "HISS": 5.83, "r²SCAN": 4.18}, {"member": "C_O–F_O", "note": "It lies on site 1 of O's 4 kinds (1 Hf and 2 Zr at a mean 2.11 Å in the crystal) and site 4 of O's 4 kinds (2 Hf and 2 Zr at a mean 2.19 Å in the crystal). Its own record has further notes. It's outside the gap in r²SCAN.", "HSE06": 5.52, "DD-r²SCAN": 5.93, "HISS": 6.2, "r²SCAN": 4.67}, {"member": "F_O–O_i", "note": "It lies on site 1 of O's 4 kinds (1 Hf and 2 Zr at a mean 2.11 Å in the crystal). -2 is never the stable charge. Its own record has further notes. In F_O–O_i(-1), F has left its site. In F_O–O_i(-2), F has left its site. It's outside the gap in r²SCAN.", "HSE06": 5.41, "DD-r²SCAN": 5.79, "HISS": 6.13, "r²SCAN": 4.52}, {"member": "F_O–F_O", "note": "It lies on site 1 of O's 4 kinds (1 Hf and 2 Zr at a mean 2.11 Å in the crystal) and site 1 of O's 4 kinds (1 Hf and 2 Zr at a mean 2.11 Å in the crystal). -1 is never the stable charge. Its own record has further notes.", "HSE06": 4.93, "DD-r²SCAN": 5.38, "HISS": 5.69, "r²SCAN": 4.12}, {"member": "Al_Hf–F_O", "note": "It lies on site 2 of O's 4 kinds (2 Hf and 1 Zr at a mean 2.11 Å in the crystal). Its own record has further notes. It's outside the gap in r²SCAN.", "HSE06": 5.44, "DD-r²SCAN": 5.93, "HISS": 6.29, "r²SCAN": 4.63}, {"member": "Al_Zr–F_O", "note": "It lies on site 1 of O's 4 kinds (1 Hf and 2 Zr at a mean 2.11 Å in the crystal). Its own record has further notes. It's outside the gap in r²SCAN.", "HSE06": 5.5, "DD-r²SCAN": 5.97, "HISS": 6.36, "r²SCAN": 4.65}, {"member": "F_O–Sc_Hf", "note": "It lies on site 2 of O's 4 kinds (2 Hf and 1 Zr at a mean 2.11 Å in the crystal). -1 is never the stable charge. Its own record has further notes.", "HSE06": 5.46, "DD-r²SCAN": 5.95, "HISS": 6.31}, {"member": "F_O–Ga_Hf", "note": "It lies on site 2 of O's 4 kinds (2 Hf and 1 Zr at a mean 2.11 Å in the crystal). -1 is never the stable charge. Its own record has further notes.", "HSE06": 4.79, "DD-r²SCAN": 5.29, "HISS": 5.59, "r²SCAN": 3.99}, {"member": "F_O–Y_Hf", "note": "It lies on site 1 of O's 4 kinds (1 Hf and 2 Zr at a mean 2.11 Å in the crystal). -1 is never the stable charge. Its own record has further notes. It's outside the gap in r²SCAN.", "HSE06": 5.36, "DD-r²SCAN": 5.82, "HISS": 6.18, "r²SCAN": 4.5}, {"member": "F_O–Y_Zr", "note": "It lies on site 1 of O's 4 kinds (1 Hf and 2 Zr at a mean 2.11 Å in the crystal). -1 is never the stable charge. Its own record has further notes. It's outside the gap in r²SCAN.", "HSE06": 5.41, "DD-r²SCAN": 5.86, "HISS": 6.25, "r²SCAN": 4.57}, {"member": "F_O–La_Hf", "note": "It lies on site 1 of O's 4 kinds (1 Hf and 2 Zr at a mean 2.11 Å in the crystal). Its own record has further notes.", "HSE06": 5.28, "DD-r²SCAN": 5.74, "HISS": 6.1, "r²SCAN": 4.44}, {"member": "F_O–Ta_Hf", "note": "It lies on site 3 of O's 4 kinds (2 Hf and 2 Zr at a mean 2.19 Å in the crystal). -1 is never the stable charge.", "HSE06": 4.83, "DD-r²SCAN": 5.29, "HISS": 5.61, "r²SCAN": 4.02}, {"member": "F_O–W_Hf", "note": "It lies on site 2 of O's 4 kinds (2 Hf and 1 Zr at a mean 2.11 Å in the crystal). Its own record has further notes.", "HSE06": 4.92, "DD-r²SCAN": 5.39, "HISS": 5.79, "r²SCAN": 4.03}], "agreement": {"margin": 0.03, "all methods": {"on_each_member's_sign": {"agree": 13, "disagree": 0}, "on_each_pair's_order": {"agree": 60, "disagree": 5, "too_close_to_tell": 13}}, "DD-r²SCAN against HSE06": {"on_each_member's_sign": {"agree": 13, "disagree": 0}, "on_each_pair's_order": {"agree": 65, "disagree": 0, "too_close_to_tell": 13}, "mean_difference": 0.459, "mean_absolute_difference_as_percent_of_the_mean_size": 8.8, "mean_absolute_difference_in_changes_between_members_as_percent_of_their_mean_size": 11.2}, "HISS against HSE06": {"on_each_member's_sign": {"agree": 13, "disagree": 0}, "on_each_pair's_order": {"agree": 63, "disagree": 4, "too_close_to_tell": 11}, "mean_difference": 0.81, "mean_absolute_difference_as_percent_of_the_mean_size": 15.5, "mean_absolute_difference_in_changes_between_members_as_percent_of_their_mean_size": 21.5}, "r²SCAN against HSE06": {"on_each_member's_sign": {"agree": 12, "disagree": 0}, "on_each_pair's_order": {"agree": 55, "disagree": 0, "too_close_to_tell": 11}, "mean_difference": -0.835, "mean_absolute_difference_as_percent_of_the_mean_size": 16.1, "mean_absolute_difference_in_changes_between_members_as_percent_of_their_mean_size": 13.0}}}, {"quantity": "the mean of the two charges' relaxation energies, in eV", "methods_and_checks": ["DFT, in supercells of 120 to 224 sites, with the screened hybrid HSE06, r²SCAN with 1/ε∞ of exact exchange (DD-r²SCAN), the middle-range hybrid HISS and plain r²SCAN. Each has its own band edges and its own curves, along the line between the two charges' minima. A small v is a vacancy. These missed their lab check: 20 in HSE06, mostly in GaN, were too large by 0.17 eV on average (53% of their mean), as an offset and not a factor, though changes within a host were good to 28%."], "members": [{"member": "F_O–H_i", "note": "It lies on site 1 of O's 4 kinds (1 Hf and 2 Zr at a mean 2.11 Å in the crystal). -1 is never the stable charge. Its own record has further notes. HSE06's, DD-r²SCAN's, HISS's and r²SCAN's rest on an extended curve.", "HISS": 1.9}, {"member": "C_O–F_O", "note": "It lies on site 1 of O's 4 kinds (1 Hf and 2 Zr at a mean 2.11 Å in the crystal) and site 4 of O's 4 kinds (2 Hf and 2 Zr at a mean 2.19 Å in the crystal). Its own record has further notes. HSE06's, DD-r²SCAN's, HISS's and r²SCAN's rest on an extended curve.", "HSE06": 0.92, "DD-r²SCAN": 0.98, "HISS": 1.0}, {"member": "F_O–O_i", "note": "It lies on site 1 of O's 4 kinds (1 Hf and 2 Zr at a mean 2.11 Å in the crystal). -2 is never the stable charge. Its own record has further notes. In F_O–O_i(-1), F has left its site. In F_O–O_i(-2), F has left its site. HSE06's, DD-r²SCAN's, HISS's and r²SCAN's rest on an extended curve.", "HSE06": 0.83, "DD-r²SCAN": 0.92, "HISS": 0.94, "r²SCAN": 0.69}, {"member": "F_O–F_O", "note": "It lies on site 1 of O's 4 kinds (1 Hf and 2 Zr at a mean 2.11 Å in the crystal) and site 1 of O's 4 kinds (1 Hf and 2 Zr at a mean 2.11 Å in the crystal). -1 is never the stable charge. Its own record has further notes.", "HSE06": 0.94, "DD-r²SCAN": 0.97, "HISS": 1.04, "r²SCAN": 0.83}, {"member": "Al_Hf–F_O", "note": "It lies on site 2 of O's 4 kinds (2 Hf and 1 Zr at a mean 2.11 Å in the crystal). Its own record has further notes. r²SCAN's rests on an extended curve.", "HSE06": 0.96, "DD-r²SCAN": 1.03, "HISS": 1.18, "r²SCAN": 0.71}, {"member": "Al_Zr–F_O", "note": "It lies on site 1 of O's 4 kinds (1 Hf and 2 Zr at a mean 2.11 Å in the crystal). Its own record has further notes. HSE06's, DD-r²SCAN's, HISS's and r²SCAN's rest on an extended curve.", "HSE06": 0.87, "DD-r²SCAN": 0.94, "HISS": 1.09, "r²SCAN": 0.7}, {"member": "F_O–Sc_Hf", "note": "It lies on site 2 of O's 4 kinds (2 Hf and 1 Zr at a mean 2.11 Å in the crystal). -1 is never the stable charge. Its own record has further notes. HSE06's rests on an extended curve.", "HSE06": 1.0, "DD-r²SCAN": 1.04, "HISS": 1.19}, {"member": "F_O–Ga_Hf", "note": "It lies on site 2 of O's 4 kinds (2 Hf and 1 Zr at a mean 2.11 Å in the crystal). -1 is never the stable charge. Its own record has further notes. r²SCAN's rests on an extended curve.", "HSE06": 1.64, "DD-r²SCAN": 1.75, "HISS": 1.83, "r²SCAN": 1.5}, {"member": "F_O–Y_Hf", "note": "It lies on site 1 of O's 4 kinds (1 Hf and 2 Zr at a mean 2.11 Å in the crystal). -1 is never the stable charge. Its own record has further notes. HSE06's and DD-r²SCAN's rest on an extended curve. In r²SCAN the relaxation energy of F_O–Y_Hf(-2) is from a calculated point that the curves leave out, where the carrier has partly spread.", "HSE06": 0.99, "DD-r²SCAN": 1.05, "HISS": 1.13, "r²SCAN": 0.81}, {"member": "F_O–Y_Zr", "note": "It lies on site 1 of O's 4 kinds (1 Hf and 2 Zr at a mean 2.11 Å in the crystal). -1 is never the stable charge. Its own record has further notes. HSE06's, DD-r²SCAN's, HISS's and r²SCAN's rest on an extended curve.", "HSE06": 0.91, "DD-r²SCAN": 0.98, "HISS": 1.17, "r²SCAN": 0.79}, {"member": "F_O–La_Hf", "note": "It lies on site 1 of O's 4 kinds (1 Hf and 2 Zr at a mean 2.11 Å in the crystal). Its own record has further notes. r²SCAN's rests on an extended curve.", "HSE06": 0.93, "DD-r²SCAN": 0.97, "HISS": 1.08, "r²SCAN": 0.92}, {"member": "F_O–Ta_Hf", "note": "It lies on site 3 of O's 4 kinds (2 Hf and 2 Zr at a mean 2.19 Å in the crystal). -1 is never the stable charge. r²SCAN's rests on an extended curve.", "HSE06": 1.05, "DD-r²SCAN": 1.09, "HISS": 1.18, "r²SCAN": 0.94}, {"member": "F_O–W_Hf", "note": "It lies on site 2 of O's 4 kinds (2 Hf and 1 Zr at a mean 2.11 Å in the crystal). Its own record has further notes. HSE06's, DD-r²SCAN's, HISS's and r²SCAN's rest on an extended curve.", "HSE06": 1.47, "DD-r²SCAN": 1.52, "HISS": 1.61, "r²SCAN": 1.32}]}, {"quantity": "the classical barrier to capturing an electron, in eV, where the level is in the gap and the curves give one under 2.5", "methods_and_checks": ["DFT, in supercells of 120 to 224 sites, with the screened hybrid HSE06, r²SCAN with 1/ε∞ of exact exchange (DD-r²SCAN), the middle-range hybrid HISS and plain r²SCAN. Each has its own band edges and its own curves, along the line between the two charges' minima. A small v is a vacancy. These missed their lab check: half of 16 in HSE06 were 0.12 to 2.3 eV where the measured activation energy is under 0.09, so a high one doesn't show that the real capture is slow."], "members": [{"member": "F_O–H_i", "note": "It lies on site 1 of O's 4 kinds (1 Hf and 2 Zr at a mean 2.11 Å in the crystal). -1 is never the stable charge. Its own record has further notes."}, {"member": "C_O–F_O", "note": "It lies on site 1 of O's 4 kinds (1 Hf and 2 Zr at a mean 2.11 Å in the crystal) and site 4 of O's 4 kinds (2 Hf and 2 Zr at a mean 2.19 Å in the crystal). Its own record has further notes. HSE06's and DD-r²SCAN's rest on an extended curve.", "DD-r²SCAN": 0.07}, {"member": "F_O–O_i", "note": "It lies on site 1 of O's 4 kinds (1 Hf and 2 Zr at a mean 2.11 Å in the crystal). -2 is never the stable charge. Its own record has further notes. In F_O–O_i(-1), F has left its site. In F_O–O_i(-2), F has left its site. DD-r²SCAN's rests on an extended curve.", "DD-r²SCAN": 0.02, "HISS": 0.09}, {"member": "F_O–F_O", "note": "It lies on site 1 of O's 4 kinds (1 Hf and 2 Zr at a mean 2.11 Å in the crystal) and site 1 of O's 4 kinds (1 Hf and 2 Zr at a mean 2.11 Å in the crystal). -1 is never the stable charge. Its own record has further notes.", "HSE06": 0.02, "DD-r²SCAN": 0.0, "HISS": 0.02, "r²SCAN": 0.08}, {"member": "Al_Hf–F_O", "note": "It lies on site 2 of O's 4 kinds (2 Hf and 1 Zr at a mean 2.11 Å in the crystal). Its own record has further notes."}, {"member": "Al_Zr–F_O", "note": "It lies on site 1 of O's 4 kinds (1 Hf and 2 Zr at a mean 2.11 Å in the crystal). Its own record has further notes.", "DD-r²SCAN": 0.09}, {"member": "F_O–Sc_Hf", "note": "It lies on site 2 of O's 4 kinds (2 Hf and 1 Zr at a mean 2.11 Å in the crystal). -1 is never the stable charge. Its own record has further notes."}, {"member": "F_O–Ga_Hf", "note": "It lies on site 2 of O's 4 kinds (2 Hf and 1 Zr at a mean 2.11 Å in the crystal). -1 is never the stable charge. Its own record has further notes. r²SCAN's rests on an extended curve.", "DD-r²SCAN": 0.06}, {"member": "F_O–Y_Hf", "note": "It lies on site 1 of O's 4 kinds (1 Hf and 2 Zr at a mean 2.11 Å in the crystal). -1 is never the stable charge. Its own record has further notes.", "DD-r²SCAN": 0.07}, {"member": "F_O–Y_Zr", "note": "It lies on site 1 of O's 4 kinds (1 Hf and 2 Zr at a mean 2.11 Å in the crystal). -1 is never the stable charge. Its own record has further notes.", "DD-r²SCAN": 0.06}, {"member": "F_O–La_Hf", "note": "It lies on site 1 of O's 4 kinds (1 Hf and 2 Zr at a mean 2.11 Å in the crystal). Its own record has further notes. r²SCAN's rests on an extended curve.", "DD-r²SCAN": 0.03}, {"member": "F_O–Ta_Hf", "note": "It lies on site 3 of O's 4 kinds (2 Hf and 2 Zr at a mean 2.19 Å in the crystal). -1 is never the stable charge.", "HSE06": 0.02, "DD-r²SCAN": 0.0, "HISS": 0.03, "r²SCAN": 0.08}, {"member": "F_O–W_Hf", "note": "It lies on site 2 of O's 4 kinds (2 Hf and 1 Zr at a mean 2.11 Å in the crystal). Its own record has further notes. HSE06's, DD-r²SCAN's, HISS's and r²SCAN's rest on an extended curve.", "DD-r²SCAN": 0.09}]}]}